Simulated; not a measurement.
{"formula": "WMoCo6", "space_group": "Pmm2", "property": "magnetic ground state among collinear orders", "method": {"name": "r²SCAN", "program": "dft", "known_error": "On metals of V to Ni other than oxides and halides in our tests, it told rightly whether a magnet has a net moment or is an antiferromagnet in 82 of 96, made strong magnets' net moments 14% too large on average, and gave moments to 13 of 22 that have no magnetic order. Its competing phases and elements may have used any of our builds. Put on one zero, their energies agreed within 0.13 meV per atom in nine of ten, but about one magnetic run in fifty ended in another state."}, "notes": ["The moments are spins alone, and a site's is that within a sphere whose radius is about 0.4 of its atom's shortest bond.", "A label such as Co1 counts that element's sites, in the structure's order.", "The values with spin–orbit coupling rest on a further run, with no atom moved and the spins started along c. All the others leave it out.", "r²SCAN puts the magnetic metals Cr, Fe and Co too low in energy beside many of their compounds, so one that has been made can seem unstable, most of all where that element is among its competing phases.", "Plain r²SCAN's moments in the antiferromagnetic metals that we tested were about right where the measured ones are large, but 1 to 2 μB too high where those are about 2 μB or less. Plain r²SCAN also gives moments, small or large, to many metals that have no magnetic order."], "caution": "Some of these results are doubtful; see the notes after them.", "values": {"magnetic_order": "antiferromagnetic", "kind_of_order_is_decided_in_this_method": true, "net_moment_μB_per_formula_unit": 0.0, "site_moments_μB": {"W": [0.11, -0.11], "Mo": [0.13, -0.13], "Co1": [1.53, -1.53], "Co2": [1.53, -1.53], "Co3": [1.23, -1.23], "Co4": [1.24, -1.24]}, "with_spin_orbit": {"sizes_of_spin_moments_μB": {"Co": {"from": 1.22, "to": 1.52}}}, "without_it_on_the_same_k_points": {"sizes_of_spin_moments_μB": {"Co": {"from": 1.23, "to": 1.52}}}, "list_of_orders": [{"order": "the ground state's order (spins opposed in none of the Co2–Co4 pairs at 2.48 Å, none of the Co1–Co4 pairs at 2.49 Å, none of the Co4–Co4 pairs at 2.52 Å and all of the Co1–Co3 pairs at 2.61 Å)", "energy_meV_per_magnetic_atom": -7.6}, {"order": "parallel spins (0.5 to 1.3 μB on Co)", "energy_meV_per_magnetic_atom": 0}, {"order": "spins opposed in none of the Co2–Co4 pairs at 2.48 Å, half of the Co1–Co4 pairs at 2.49 Å, none of the Co4–Co4 pairs at 2.52 Å and none of the Co1–Co3 pairs at 2.61 Å (0.9 to 1.3 μB on Co)", "energy_meV_per_magnetic_atom": 16.8}, {"order": "spins opposed in all of the Co2–Co4 pairs at 2.48 Å, none of the Co1–Co4 pairs at 2.49 Å, none of the Co4–Co4 pairs at 2.52 Å and all of the Co1–Co3 pairs at 2.61 Å (0.6 to 1.4 μB on Co)", "energy_meV_per_magnetic_atom": 26}]}, "structure": {"cell": {"a": 4.131, "b": 5.12, "c": 4.397}, "sites": [["W", "1a", 0, 0, 0], ["Mo", "1d", 0.5, 0.5, 0.3191], ["Co", "1b", 0, 0.5, 0.9775], ["Co", "1c", 0.5, 0, 0.343], ["Co", "2g", 0, 0.2533, 0.4959], ["Co", "2h", 0.5, 0.247, 0.8235]], "relaxed_in": "r²SCAN", "starting_structure": "a calculated one from the Open Quantum Materials Database"}, "ground_state": {"method": "r²SCAN", "program": "dft", "energy_above_hull_meV_per_atom": 113}, "notes_on_the_results": {"notes": ["By their coarse meshes of k-points, the list's energies can be several meV off.", "Spins are parallel out to 2.59 Å, and opposed in all of the Co1–Co3 pairs at 2.61 Å and in all of the Co2–Co4 pairs at 2.61 Å.", "This is the lowest state found from 34 collinear starts. The list's distances and energies, per Co, are from rougher runs with fewer k-points, on the structure relaxed from parallel spins. With the two compared states relaxed and with the full k-points, this state lies 15.3 meV per Co below parallel spins. The list leaves out further states, from +30 up."]}}